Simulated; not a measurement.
{"material": "LuNiGa4", "space_group": "Cmcm (63)", "method": "Plane-wave PAW DFT in our DFT code, on a perfect, fully ordered crystal, which may really be disordered, or stable only at another pressure or temperature. The main method, r²SCAN, relaxed it at 0 K within its space group, and searched its primitive cell for a lower electronic or magnetic state. Its Fermi surface is in r²SCAN, PBEsol, LAK (the meta-GGA of Lebeda, Aschebrock and Kümmel), HSE06 and r²SCAN with spin–orbit coupling, all from that structure and any moments, with no further search. Spin–orbit coupling is left out unless it's named. The interpolated bands were cut into sheets at a row of energies, for a thermal mean at 295 K, and Chambers's formula was summed over the electrons' semiclassical orbits on them, without magnetic breakdown. Except in any section on phonons, the scattering isn't calculated. Every state is assumed to have either the same mean free path λ or the same relaxation time, whose size then cancels from the weak-field Hall coefficient. In r²SCAN, PBEsol, LAK and r²SCAN with spin–orbit coupling the sheets are the program's coarser ones, since the run with the usual ones failed. The Hall tensors for assumed scattering in r²SCAN, PBEsol, LAK and r²SCAN with spin–orbit coupling, at 295 K, and any bands' parts of them, come instead from further runs, in which our own code summed the weak-field limit of Chambers's formula over the sheets' triangles, with no orbits. Those sheets were cut at the usual accuracy, though in PBEsol and r²SCAN with spin–orbit coupling without the program's optional refinement.", "definitions": "The Hall tensor R is that of E = (R B) × J, and is negative for electrons. Its mean is a third of its trace. The Hall density is 1/|eR|, from that mean, and counts the carriers only for a single round pocket. ρλ is the resistivity times an equal path, and its mean is that of the mean conductivity. The Hall mobility is the size of the mean R over the mean resistivity, so in an anisotropic metal it mixes directions. It's left out where the anisotropy is extreme, or puts it above the mobility for every choice of axes. The ballistic conductance is per area of the named plane. x lies along a, y in the plane of a and b, and z at right angles to both.", "tests": "Our tests, as shares of a Hall tensor's largest component (or of 0.5e-10 m³/C, if that is more), for assumed scattering: in the main method, finer meshes and sheets moved about 4,000 metals' tensors at 0 K by a median 0.3%, about one in 100 by over 10%, and the worst by 56%. Our own sum over the triangles stands in for the orbits where the usual sheets failed, where ρλ differs over tenfold between directions, or where the tensors at 0 and 295 K lie very far apart. In PBEsol, VASP with BoltzTraP2 repeated 131 cells of up to 8 atoms within a median 2.5% for equal paths and 5% for equal times, though a tenth were over about 20% off, and the worst 73%. The finer settings moved the mean transverse magnetoresistance at 100 T nm by a median 0.3% of itself and up to 20%, where it's over 0.001%. HSE06's k-mesh is twice as coarse as the others', and neither it nor the phonons' meshes were tested.", "lab_check": "Our Hall coefficients missed their lab check, which was fixed beforehand for equal paths. In 15 nonmagnetic compounds at room temperature, two of them silicides and none an aluminide, the main method's differed from the measured ones by a median 59%, with one sign wrong, and 5 of 14 elements' signs were wrong too. For equal times the compounds' differed by 57%, with no sign wrong. With the phonons' own scattering they differed by 39%, with no sign wrong, in the 14 that gave a value. Most of the measurements are of films or were read off figures, and three doubtful ones were left out. Other studies of three of our worst misses, which we looked for only afterwards, differ from those used by up to tenfold and lie nearer to ours, so these figures may overstate our errors up to twofold.", "doubts": ["Some of these results are doubtful; see the notes after them."], "with_the_phonons'_scattering": "Its phonons weren't calculated, so its stability is unchecked too.", "Hall_coefficient_at_295_K_for_assumed_scattering_1e-10_m3_C": {"r²SCAN": {"equal_mean_free_paths": {"field along a": 1.19, "field along b": 3.06, "field along c": 2.37, "mean": 2.2}, "equal_relaxation_times": {"field along a": 1.52, "field along b": 1.98, "field along c": 0.894, "mean": 1.46}}, "PBEsol": {"equal_mean_free_paths": {"field along a": 1.14, "field along b": 3.66, "field along c": 2.87, "mean": 2.56}, "equal_relaxation_times": {"field along a": 1.37, "field along b": 2.36, "field along c": 0.792, "mean": 1.51}}, "LAK": {"equal_mean_free_paths": {"field along a": 0.771, "field along b": 2.33, "field along c": 1.45, "mean": 1.51}, "equal_relaxation_times": {"field along a": 1.36, "field along b": 1.72, "field along c": 0.591, "mean": 1.22}}, "HSE06": {"equal_mean_free_paths": {"field along a": 2.37, "field along b": 3.25, "field along c": 2.15, "mean": 2.59}, "equal_relaxation_times": {"field along a": 1.65, "field along b": 1.95, "field along c": 0.691, "mean": 1.43}}, "r²SCAN with spin–orbit coupling": {"equal_mean_free_paths": {"field along a": 1.15, "field along b": 3.18, "field along c": 2.52, "mean": 2.28}, "equal_relaxation_times": {"field along a": 1.25, "field along b": 1.97, "field along c": 0.882, "mean": 1.37}}}, "its_mean_for_equal_paths": {"sign": "All 5 methods with a value have it positive, though they share that assumption.", "range_across_methods_1e-10_m3_C": 1.08, "as_percent_of_their_mean_size": 48.0}, "from_that_mean": {"r²SCAN": {"sign": "as of holes", "Hall_density_1e22_per_cm3": 2.83, "Hall_density_per_atom": 0.461, "Hall_mobility_for_each_nm_of_path_cm2_V_s": 1.4}, "PBEsol": {"sign": "as of holes", "Hall_density_1e22_per_cm3": 2.44, "Hall_density_per_atom": 0.398, "Hall_mobility_for_each_nm_of_path_cm2_V_s": 1.62}, "LAK": {"sign": "as of holes", "Hall_density_1e22_per_cm3": 4.12, "Hall_density_per_atom": 0.671, "Hall_mobility_for_each_nm_of_path_cm2_V_s": 0.971}, "HSE06": {"sign": "as of holes", "Hall_density_1e22_per_cm3": 2.41, "Hall_density_per_atom": 0.393, "Hall_mobility_for_each_nm_of_path_cm2_V_s": 1.61}, "r²SCAN with spin–orbit coupling": {"sign": "as of holes", "Hall_density_1e22_per_cm3": 2.73, "Hall_density_per_atom": 0.445, "Hall_mobility_for_each_nm_of_path_cm2_V_s": 1.44}}, "by_band_in_r²SCAN_for_equal_paths": {"about": "The bands near the Fermi level, upwards in energy, but for those with next to no part. Two that a screw axis sticks together on a face of the zone count as one.", "bands": [{"percent_of_the_conductivity": 30.0, "part_of_the_mean_Hall_coefficient_1e-10_m3_C": 2.82}, {"percent_of_the_conductivity": 70.0, "part_of_the_mean_Hall_coefficient_1e-10_m3_C": -0.609}]}, "magnetoresistance": {"about": "The rise of the resistivity in a field, in % and to no finer than 0.001, for equal paths. It depends only on the field times the path. A mean is over fields and currents along x, y and z. These values have no lab check.", "transverse_mean": {"r²SCAN": {"100 T nm": 2.6, "1000 T nm": 55.0}, "PBEsol": {"100 T nm": 2.8, "1000 T nm": 57.0}, "LAK": {"100 T nm": 2.5, "1000 T nm": 53.0}, "HSE06": {"100 T nm": 2.7, "1000 T nm": 56.0}, "r²SCAN with spin–orbit coupling": {"100 T nm": 3.1, "1000 T nm": 59.0}}, "longitudinal_mean": {"r²SCAN": {"100 T nm": 1.6, "1000 T nm": 25.0}, "PBEsol": {"100 T nm": 1.7, "1000 T nm": 26.0}, "LAK": {"100 T nm": 1.5, "1000 T nm": 24.0}, "HSE06": {"100 T nm": 1.6, "1000 T nm": 26.0}, "r²SCAN with spin–orbit coupling": {"100 T nm": 1.5, "1000 T nm": 24.0}}, "in_r²SCAN_at_100_T_nm": {"field along x": {"current along x": 0.87, "current along y": 3.0, "current along z": 2.1}, "field along y": {"current along x": 2.3, "current along y": 2.4, "current along z": 2.4}, "field along z": {"current along x": 2.0, "current along y": 3.9, "current along z": 1.5}}}, "Fermi_surface": {"r²SCAN": {"rho_lambda_1e-16_ohm_m2": {"along a": 11.8, "along b": 26.2, "along c": 14.8, "mean": 15.8}, "mean_speed_1e5_m_s": 7.77, "ballistic_conductance_1e15_S_m2": {"(001)": 0.501, "(100)": 0.569, "(010)": 0.355, "(110)": 0.557, "(101)": 0.549, "(011)": 0.476, "(111)": 0.541}}, "PBEsol": {"rho_lambda_1e-16_ohm_m2": {"along a": 12.1, "along b": 25.2, "along c": 14.8, "mean": 15.8}, "mean_speed_1e5_m_s": 7.26, "ballistic_conductance_1e15_S_m2": {"(001)": 0.501, "(100)": 0.562, "(010)": 0.362, "(110)": 0.551, "(101)": 0.544, "(011)": 0.478, "(111)": 0.536}}, "LAK": {"rho_lambda_1e-16_ohm_m2": {"along a": 11.5, "along b": 28.0, "along c": 14.4, "mean": 15.6}, "mean_speed_1e5_m_s": 7.86, "ballistic_conductance_1e15_S_m2": {"(001)": 0.51, "(100)": 0.581, "(010)": 0.343, "(110)": 0.567, "(101)": 0.562, "(011)": 0.483, "(111)": 0.553}}, "HSE06": {"rho_lambda_1e-16_ohm_m2": {"along a": 11.6, "along b": 27.2, "along c": 15.7, "mean": 16.1}, "mean_speed_1e5_m_s": 8.98, "ballistic_conductance_1e15_S_m2": {"(001)": 0.479, "(100)": 0.571, "(010)": 0.344, "(110)": 0.558, "(101)": 0.546, "(011)": 0.457, "(111)": 0.538}}, "r²SCAN with spin–orbit coupling": {"rho_lambda_1e-16_ohm_m2": {"along a": 11.9, "along b": 26.3, "along c": 14.9, "mean": 15.8}, "mean_speed_1e5_m_s": 7.71, "ballistic_conductance_1e15_S_m2": {"(001)": 0.497, "(100)": 0.567, "(010)": 0.353, "(110)": 0.555, "(101)": 0.546, "(011)": 0.473, "(111)": 0.539}}}, "at_0_K": {"Hall_coefficient_1e-10_m3_C": {"r²SCAN": {"equal_mean_free_paths": {"field along a": 0.952, "field along b": 3.64, "field along c": 2.58, "mean": 2.39}, "equal_relaxation_times": {"field along a": 1.42, "field along b": 2.02, "field along c": 0.746, "mean": 1.39}}}, "largest_change_of_a_component_with_finer_meshes_and_sheets_in_r²SCAN": {"equal_mean_free_paths": {"1e-10_m3_C": 0.005, "percent_of_the_largest_component": 0.1}, "equal_relaxation_times": {"1e-10_m3_C": 0.003, "percent_of_the_largest_component": 0.1}}}, "copper_calculated_likewise": {"Hall_coefficient_at_295_K_1e-10_m3_C": {"with_the_phonons'_scattering": {"r²SCAN": -0.399, "PBEsol": -0.389, "RPBE": -0.477}, "equal_mean_free_paths": {"r²SCAN": -0.357, "PBEsol": -0.358, "LAK": -0.35, "HSE06": -0.375}, "equal_relaxation_times": {"r²SCAN": -0.452, "PBEsol": -0.453, "LAK": -0.444, "HSE06": -0.472}}, "transverse_magnetoresistance_at_100_T_nm_percent": {"r²SCAN": 0.027, "PBEsol": 0.027, "LAK": 0.027, "HSE06": 0.028}}, "structure_in_r²SCAN": {"conventional_cell": {"lengths_A": [4.0149, 14.9006, 6.5367], "angles_deg": [90.0, 90.0, 90.0]}, "primitive_vectors_A": [[2.0074, -7.4503, 0.0], [2.0074, 7.4503, 0.0], [0.0, 0.0, 6.5367]], "fractional_sites": [["Lu", 0.6218, 0.3782, 0.25], ["Lu", 0.3782, 0.6218, 0.75], ["Ni", 0.2753, 0.7247, 0.25], ["Ni", 0.7247, 0.2753, 0.75], ["Ga", 0.0, 0.0, 0.0], ["Ga", 0.0, 0.0, 0.5], ["Ga", 0.4313, 0.5687, 0.25], ["Ga", 0.5687, 0.4313, 0.75], ["Ga", 0.8155, 0.1845, 0.0512], ["Ga", 0.1845, 0.8155, 0.5512], ["Ga", 0.8155, 0.1845, 0.4488], ["Ga", 0.1845, 0.8155, 0.9488]]}, "notes_on_the_results": {"doubts": ["In HSE06 the program warned of a possible lower state, with a gap or unpaired spins, though true metals can get that warning too. None was searched for.", "In r²SCAN its ρλ differs 2.2-fold between directions, so a polycrystal's Hall coefficient can lie far from this mean."]}, "run_times": ["r²SCAN relaxation of the crystal, with a search for lower electronic states, in our DFT code (12 atoms): 536 s on 32 vCPUs (AMD EPYC 9755).", "r²SCAN Fermi sheets at 295 K, with their orbits in a magnetic field, in our DFT code, in which at least one calculation stopped for want of memory: 160 s on 16 vCPUs (AMD EPYC).", "r²SCAN Fermi sheets at 295 K, with their orbits in a magnetic field, in our DFT code (12 atoms): 83 s on 16 vCPUs (Intel Xeon).", "r²SCAN Fermi sheets at 0 K, with their orbits in a magnetic field, in our DFT code, 2 runs (12 atoms): 100 to 255 s each on 16 vCPUs (Intel Xeon).", "PBEsol Fermi sheets at 295 K, with their orbits in a magnetic field, in our DFT code, in which at least one calculation stopped for want of memory: 234 s on 16 vCPUs (Intel Xeon).", "PBEsol Fermi sheets at 295 K, with their orbits in a magnetic field, in our DFT code (12 atoms): 158 s on 16 vCPUs (Intel Xeon).", "LAK Fermi sheets at 295 K, with their orbits in a magnetic field, in our DFT code, in which at least one calculation stopped for want of memory: 325 s on 16 vCPUs (Intel Xeon).", "LAK Fermi sheets at 295 K, with their orbits in a magnetic field, in our DFT code (12 atoms): 106 s on 16 vCPUs (Intel Xeon).", "HSE06 Fermi sheets at 295 K, with their orbits in a magnetic field, in our DFT code (12 atoms): 665 s on 16 vCPUs (Intel Xeon).", "r²SCAN with spin–orbit coupling Fermi sheets at 295 K, with their orbits in a magnetic field, in our DFT code, in which at least one calculation stopped for want of memory: 1,662 s on 16 vCPUs (Intel Xeon).", "r²SCAN with spin–orbit coupling Fermi sheets at 295 K, with their orbits in a magnetic field, in our DFT code (12 atoms): 445 s on 16 vCPUs (Intel Xeon).", "r²SCAN Fermi sheets at 295 K, for the sum over their triangles, in our DFT code (12 atoms): 743 s on 16 vCPUs (Intel Xeon).", "PBEsol Fermi sheets at 295 K, for the sum over their triangles, in our DFT code (12 atoms): 98 s on 16 vCPUs (AMD EPYC).", "LAK Fermi sheets at 295 K, for the sum over their triangles, in our DFT code, 2 runs (12 atoms): 103 to 520 s each on 16 vCPUs (AMD EPYC).", "r²SCAN with spin–orbit coupling Fermi sheets at 295 K, for the sum over their triangles, in our DFT code (12 atoms): 281 s on 16 vCPUs (AMD EPYC)."]}